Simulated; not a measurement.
{"formula": "Lu2NiMnO6", "space_group": "P2_1/c", "property": "band gap", "method": {"name": "HSE06, without phonons or spin–orbit coupling", "program": "dft", "known_error": "In our tests on 44 magnetic insulators of 3d metals, HSE06 missed the measured gap, mostly an edge of absorption, by 0.7 eV on average, and was usually too wide."}, "notes": ["The least direct gap is taken within one spin.", "Excitations within a partly filled d shell can absorb light far below this gap.", "Coordinates of k are in the reciprocal axes of the conventional cell.", "The remaining notes are on the crystal's structure and ground state.", "r²SCAN+U can choose the wrong magnetic order, or give one to a crystal that really has none."], "values": {"band_gap_eV": 3.15, "gap_type": "indirect", "valence_top_at": "zone-boundary point k = (0.5, 0, 0)", "conduction_bottom_at": "zone-boundary point k = (0.5, 0.5, −0.5)", "least_direct_gap_eV": 3.39, "least_direct_gap_at": "zone-boundary point k = (0, 0.5, 0.5)", "sizes_of_the_largest_moments_within_atomic_spheres_μB": {"Mn": 2.7, "Ni": 1.68}}, "measured": ["Measured: band gap 1.56 eV (UV-visible absorption)."], "structure": {"cell": {"a": 5.146, "b": 5.508, "c": 8.991, "beta": 124.28}, "sites": [["Lu", "4e", 0.2266, 0.075, 0.7485], ["Ni", "2a", 0, 0, 0], ["Mn", "2d", 0.5, 0, 0.5], ["O", "4e", 0.1429, 0.1843, 0.4443], ["O", "4e", 0.26, 0.7053, 0.4381], ["O", "4e", 0.3763, 0.0422, 0.2585]], "relaxed_in": "r²SCAN+U (U = 2.4 eV on Ni and 1.7 eV on Mn)", "starting_structure": "a calculated one from the Open Quantum Materials Database"}, "ground_state": {"method": "r²SCAN+U", "program": "dft", "energy_above_hull_meV_per_atom": 0, "band_gap_eV": 2.16, "magnetic_order": "ferromagnetic"}, "notes_on_the_results": {"notes": ["Both edges belong to the majority spin."]}, "run_times": {"this_property": ["HSE06 single point with band energies (20 atoms, 36 k-points, bands at 7 k-points, spin-polarised): 75 s on 16 vCPUs (AMD EPYC)."]}}